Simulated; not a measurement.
{"formula": "Ag2CrTe4", "space_group": "Imma", "property": "magnetic ground state among collinear orders", "method": {"name": "r²SCAN+rVV10", "program": "dft", "known_error": "On metals of V to Ni other than oxides and halides in our tests, it told rightly whether a magnet has a net moment or is an antiferromagnet in 82 of 96, made strong magnets' net moments 14% too large on average, and gave moments to 13 of 22 that have no magnetic order. Its competing phases and elements may have used any of our builds. Put on one zero, their energies agreed within 0.13 meV per atom in nine of ten, but about one magnetic run in fifty ended in another state."}, "notes": ["The moments are spins alone, and a site's is that within a sphere whose radius is about 0.4 of its atom's shortest bond.", "A label such as Te1 counts that element's sites, in the structure's order.", "The values with spin–orbit coupling rest on a further run, with no atom moved and the spins started along c. All the others leave it out.", "Plain r²SCAN's moments in the antiferromagnetic metals that we tested were about right where the measured ones are large, but 1 to 2 μB too high where those are about 2 μB or less. Plain r²SCAN also gives moments, small or large, to many metals that have no magnetic order."], "caution": "Some of these results are doubtful; see the notes after them.", "values": {"magnetic_order": "antiferromagnetic", "kind_of_order_is_decided_in_this_method": true, "net_moment_μB_per_formula_unit": 0.0, "site_moments_μB": {"Cr": [2.99, -2.99], "Te1": [0.11, -0.11], "Te2": [0.09, -0.09]}, "with_spin_orbit": {"sizes_of_spin_moments_μB": {"Cr": 3.01}}, "without_it_on_the_same_k_points": {"sizes_of_spin_moments_μB": {"Cr": 3.0}}, "list_of_orders": [{"order": "the ground state's order (spins opposed in none of the Cr–Cr pairs at 3.97 Å and all at 7.13 Å)", "energy_meV_per_magnetic_atom": -16.1}, {"order": "spins opposed in none of the Cr–Cr pairs at 3.97 Å and half at 7.13 Å", "energy_meV_per_magnetic_atom": -14.8}, {"order": "parallel spins", "energy_meV_per_magnetic_atom": 0}, {"order": "spins opposed in half of the Cr–Cr pairs at 3.97 Å and half at 7.13 Å", "energy_meV_per_magnetic_atom": 4.6}, {"order": "spins opposed in all of the Cr–Cr pairs at 3.97 Å and all at 7.13 Å", "energy_meV_per_magnetic_atom": 28}]}, "structure": {"cell": {"a": 7.98, "b": 8.409, "c": 11.462}, "sites": [["Ag", "4a", 0, 0, 0], ["Ag", "4e", 0, 0.25, 0.6349], ["Cr", "4c", 0.25, 0.25, 0.25], ["Te", "8h", 0, 0.0321, 0.2496], ["Te", "8i", 0.2353, 0.25, 0.0151]], "relaxed_in": "r²SCAN+rVV10", "starting_structure": "a calculated one from the Alexandria database"}, "ground_state": {"method": "r²SCAN+rVV10", "program": "dft", "energy_above_hull_meV_per_atom": 80}, "notes_on_the_results": {"notes": ["By their coarse meshes of k-points, the list's energies can be several meV off.", "Spins are parallel out to 3.99 Å, and opposed in all of the Cr–Cr pairs at 7.11 Å and in none at 7.98 Å. The spins form alternating (001) layers, 5.7 Å apart.", "This is the lowest state found from eight collinear starts. The list's distances and energies, per Cr, are from rougher runs with fewer k-points, on the structure relaxed from parallel spins. With the two compared states relaxed and with the full k-points, this state lies 24 meV per Cr below parallel spins. The list leaves out further states, from +31 up."]}}